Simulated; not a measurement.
{"formula": "HfMnP", "space_group": "Pnma", "property": "magnetic ground state among collinear orders", "method": {"name": "r²SCAN", "program": "dft", "known_error": "On metals of V to Ni other than oxides and halides in our tests, it told rightly whether a magnet has a net moment or is an antiferromagnet in 82 of 96, made strong magnets' net moments 14% too large on average, and gave moments to 13 of 22 that have no magnetic order. Its competing phases and elements may have used any of our builds. Put on one zero, their energies agreed within 0.13 meV per atom in nine of ten, but about one magnetic run in fifty ended in another state."}, "notes": ["The moments are spins alone, and a site's is that within a sphere whose radius is about 0.4 of its atom's shortest bond.", "The values with spin–orbit coupling rest on a further run, with no atom moved and the spins started along c. All the others leave it out.", "Moments that are too large can reverse the polarisation's sign, as they do in iron.", "In our tests r²SCAN made most magnetic metals' net moments too large, a few by over half. A weak moment can be several times too large, and even a large one may not be real."], "caution": "Some of these results are doubtful; see the notes after them.", "values": {"magnetic_order": "ferromagnetic", "kind_of_order_is_decided_in_this_method": true, "net_moment_μB_per_formula_unit": 2.07, "magnetisation_T": 0.56, "site_moments_μB": {"Hf": -0.15, "Mn": 2.35, "P": -0.03}, "spin_polarisation_at_fermi_level_percent": -48, "with_spin_orbit": {"sizes_of_spin_moments_μB": {"Hf": 0.15, "Mn": 2.35}, "net_spin_moment_μB_per_formula_unit": 2.07}, "without_it_on_the_same_k_points": {"sizes_of_spin_moments_μB": {"Hf": 0.15, "Mn": 2.35}, "net_spin_moment_μB_per_formula_unit": 2.07}, "list_of_orders": [{"order": "parallel spins", "energy_meV_per_magnetic_atom": 0}, {"order": "spins opposed in none of the Mn–Mn pairs at 2.64 Å, all at 4.28 Å and all at 5.64 Å", "energy_meV_per_magnetic_atom": 20}, {"order": "spins opposed in none of the Mn–Mn pairs at 2.64 Å, half at 4.28 Å and half at 5.64 Å", "energy_meV_per_magnetic_atom": 52}, {"order": "spins opposed in all of the Mn–Mn pairs at 2.64 Å, half at 4.28 Å and half at 5.64 Å", "energy_meV_per_magnetic_atom": 160}]}, "measured": ["Measured: saturation moment per atom 0.6667 μB (orthorhombic TiNiSi-type, 2 K, magnetometry)."], "structure": {"cell": {"a": 6.377, "b": 3.584, "c": 7.513}, "sites": [["Hf", "4c", 0.0349, 0.25, 0.1748], ["Mn", "4c", 0.135, 0.25, 0.56], ["P", "4c", 0.2633, 0.25, 0.8703]], "relaxed_in": "r²SCAN", "starting_structure": "a calculated one from the Materials Project"}, "ground_state": {"method": "r²SCAN", "program": "dft", "energy_above_hull_meV_per_atom": 0}, "notes_on_the_results": {"notes": ["By their coarse meshes of k-points, the list's energies can be several meV off.", "The polarisation is averaged over about 0.1 eV, and is negative since it favours the minority spin.", "Learned potentials relaxed some other structures of this formula and put them higher, and DFT didn't calculate them, so one may still be lower.", "This is the lowest state found from 18 collinear starts. The list's distances and energies, per Mn, are from rougher runs with fewer k-points, on the structure relaxed from parallel spins. With the two compared states relaxed and with the full k-points, the best other state lies 13.5 meV per Mn higher. The list leaves out further states, from +171 up."]}}